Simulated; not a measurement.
{"series": "Guests put into the same voids of amorphous TaB₂, in which only the guest changes", "guest": "Ge", "host": "amorphous TaB₂", "what": "One extra Ge atom, put in turn into each cell's roomiest void and the roomiest that lies 4.5 Å or more from that, and the lowest way that was found out of the place in which it comes to rest. That can be the site of a host atom, which it has pushed away. These are single hops, often uphill or with neighbours moving too, and not a path across the film.", "method": "Plane-wave PAW DFT in our DFT code, in neutral cells at the host's own lattice, with a Gaussian smearing of 0.1 eV and no vibrational terms. r²SCAN relaxed the atoms to about 0.025 eV/Å, and ran climbing-image elastic bands to 0.06, at the one k-point (¼, ¼, ¼) and without the program's default test that a top has only one unstable direction. Its energies are single points with a search for lower electronic states, on a shifted 2×2×2 mesh, with a smooth cutoff centred on 510 eV, and are extrapolated to no smearing. PBEsol and RPBE have the same structures, scaled to the host's volume in that functional, with no relaxation or search of their own, so a very low barrier can come out negative. They start from r²SCAN's state, or for a foreign guest from V to Ni afresh, with a moment on it.", "search": "The learned potential PET-MAD-S 1.6 let the guest fall, up to six times, to any lower state that it found within 2 Å or behind a barrier under 0.3 eV. It then pulled it in up to 16 directions until it rested in a well 2 Å or more away, and relaxed up to six of those paths. r²SCAN ran up to four of the lowest. From r²SCAN's start, another learned potential then made bands to up to 32 points around the guest, and r²SCAN ran up to three of the lowest. Where r²SCAN met a lower start, both searches proposed again from there, for up to six rounds in all. r²SCAN's lowest band from the last start that moves the guest 1.8 Å or more is given, with any that ends in a well preferred. In 3 of the voids a like guest's result pointed to a much lower path or site, so its path, or its whole structure with this guest in its place, was tried too, with more rounds from any lower start. ", "definitions": "The solution energy is the cell's with the guest, less the host's and that of an atom of the guest's element. Where the host relaxed to a lower state once the guest was taken out, that state is the reference (host_settled_by_eV). The barrier is the path's top over its start, and the top over the element is the sum of those two. Any settling of the glass along the path counts in its top and end. An element's reference is its crystal, relaxed in each functional: diamond-type Ge. A rate is (kT/h) exp(−barrier/kT), with that prefactor assumed, for a guest that is already at the start. It ignores the hop back, and so is no rate of diffusion. Neighbours lie within 0.45 Å of the sum of the two covalent radii. Charges and volumes are Bader's, and are null where the program warned of unstable basins at or beside the guest, and for Be, whose charges proved erratic. Moments are Hirshfeld's, and in a host that is otherwise no magnet a small one on the cell alone may be an artefact. atoms_near lists those within 3.6 Å of the guest, by their x, y and z from it in Å. band is at the one k-point, and gives each image's distance of the guest from its start in Å, and its energy in eV. Of the other bands, an unfinished one was usually stopped as too high, so its top is no saddle, and one to no well ends under 0.05 eV below its top. band's_warnings are the program's own codes. estimated_change_at_a_relaxed_volume_eV comes from the pressures and the bulk modulus, and isn't included in any value.", "lab_check": "This missed its check. It rests on three loose measurements of Cu's activation energy, with a mark of 25% on average. The last probably includes the energy of solution, and our mean top over the element is 58% under it. We found no value that we could use for amorphous Ta–N, Ta–Si–N, Ti–Si–N, W–N or a carbide. In 32 scored cases in metallic glasses the same barrier was on average 53% off, and too low in all. So these single hops' barriers and rates shouldn't be taken for those of long-range diffusion. No solution energy was checked.", "known_errors": "Sites differ, so in nitrides and carbides a case's mean solution energy has a standard error of about 0.24 eV (34% of its typical size), and its mean barrier one of 0.23 eV (18%). In other hosts those are 0.16 eV (26%) and 0.18 eV (16%). A missed path leaves a barrier too high, and a missed site leaves a solution energy too high and usually its barrier too low. A settling of the glass that no run exposed counts as binding, and leaves a solution energy too low. The later rounds of the search lowered the first round's top by over 0.1 eV in 161 of 791 voids. In 5% of hops the motion across the top is chiefly the host's, so the barrier of the guest's own step may differ. In 15 cases, a search twice as hard from another seed moved 90 solution energies by a mean of 0.24 eV (31% of their mean size): 22 down and 14 up by over 0.1 eV, and at worst by 2.0. It moved 88 barriers by a mean of 0.29 eV (22% of their mean size): 22 down and 24 up by over 0.1 eV, and at worst by 2.5. It moved those 15 cases' mean barriers by a mean of 0.16 eV (12% of their mean size). Going from the one k-point to the mesh moved 1309 barriers of voids and vacancies by a mean of 0.05 eV (5% of their mean size), and a 3×3×3 mesh then moved 16 voids' barriers by a mean of 0.02 eV (1% of their mean size). VASP's r²SCAN, on the same structures, differed from 23 barriers by a mean of 0.005 eV (0.5% of their mean size). The test of a top's order left 13 voids' barriers unchanged, 12 of them in metallic glasses. Three more, in trial cells of nitrides, gave no comparison, as the repeat found a lower start. No larger cell was tried.", "the_host": {"cells": "3 periodic cells with no surface, chosen from four or five for a low energy and no strong Bragg peak, though so small a cell can be partly ordered or demixed. Learned potentials quenched them from the melt (NEP89, under 1 GPa, at about 40 K/ps). The learned PET-MAD-S 1.6 annealed each briefly and kept whichever of 520 or more local disturbances, swaps of unlike atoms among them, lowered it, and r²SCAN relaxed it to about zero stress. Such a glass can still settle further, and a deposited film can be more porous, less pure or crystalline.", "atoms_in_a_cell": {"B": 80, "Ta": 40}, "in_r²SCAN_without_spin": {"density_g_cm3": 11.28, "one_cell's_rough_bulk_modulus_GPa": 250, "states_at_the_Fermi_level_per_eV_and_atom": 0.24, "mean_Bader_charges_e": {"B": -0.72, "Ta": 1.44}}}, "over_the_voids": {"solution_energy_eV": {"count": 6, "mean": {"r²SCAN": 1.77, "PBEsol": 1.24, "RPBE": 1.65}, "r²SCAN's_range": [0.45, 2.38], "r²SCAN's_standard_error": 0.29, "methods'_agreement_beyond_0.05_eV": {"on_each_member's_sign": {"agree": 5, "disagree": 1}, "on_each_pair's_order": {"agree": 13, "disagree": 0, "too_close_to_tell": 2}}}, "barrier_eV": {"count": 6, "mean": {"r²SCAN": 1.96, "PBEsol": 1.91, "RPBE": 1.84}, "r²SCAN's_range": [0.68], "r²SCAN's_standard_error": 0.29, "methods'_agreement_beyond_0.05_eV": {"on_each_member's_sign": {"agree": 6, "disagree": 0}, "on_each_pair's_order": {"agree": 12, "disagree": 1, "too_close_to_tell": 2}}}, "top_over_the_element_eV": {"count": 6, "mean": {"r²SCAN": 3.74, "PBEsol": 3.15, "RPBE": 3.48}, "r²SCAN's_range": [2.55, 4.46], "r²SCAN's_standard_error": 0.29, "methods'_agreement_beyond_0.05_eV": {"on_each_member's_sign": {"agree": 6, "disagree": 0}, "on_each_pair's_order": {"agree": 14, "disagree": 1}}}}, "voids": [{"cell": 1, "took_the_site_of_a_host_atom": "B", "solution_energy_eV": {"r²SCAN": 1.77, "PBEsol": 1.28, "RPBE": 1.66}, "barrier_eV": {"r²SCAN": 2.09, "PBEsol": 2.03, "RPBE": 1.97}, "top_over_the_element_eV": {"r²SCAN": 3.85, "PBEsol": 3.31, "RPBE": 3.63}, "end_over_start_eV": {"r²SCAN": 1.96, "PBEsol": 1.97, "RPBE": 1.89}, "log10_of_the_hop's_rate_per_s": {"100 °C": {"r²SCAN": -15.3, "PBEsol": -14.5, "RPBE": -13.8, "spread": 1.5}, "400 °C": {"r²SCAN": -2.5, "PBEsol": -2.0, "RPBE": -1.6, "spread": 0.9}}, "in_r²SCAN": {"start's_distance_from_the_void_Å": 1.9, "at_the_start": {"neighbours": {"B": {"count": 1, "shortest_Å": 2.03, "mean_Å": 2.03}, "Ta": {"count": 6, "shortest_Å": 2.48, "mean_Å": 2.67}}, "charge_e": -0.55, "volume_Å³": 15.5, "moment_μB": 0.0, "atoms_near": "B -0.75 1.45 1.21; Ta 0.81 -2.32 0.31; Ta -1.36 1.75 -1.20; Ta -0.71 -1.04 -2.27; Ta 2.36 0.00 -1.22; Ta -0.95 -0.82 2.43; B 0.44 1.19 2.48; B 0.64 1.10 -2.49; B -2.37 1.01 1.09; B 2.63 -0.94 0.91; B 1.15 2.32 -1.42; Ta -2.64 -1.47 0.12; B 2.97 0.75 0.86; B -1.00 -2.99 -0.93; B -2.91 -0.25 -1.73; B -0.08 2.81 1.90; B 2.00 -2.24 -1.74"}, "host_atoms_displaced_over_1_Å_at_the_start": {"B": 1}, "rise_in_the_cell's_pressure_on_insertion_GPa": 2.89, "estimated_change_at_a_relaxed_volume_eV": {"solution_energy": -0.11, "barrier": -0.06}, "at_the_top": {"neighbours": {"B": {"count": 3, "shortest_Å": 2.39, "mean_Å": 2.42}, "Ta": {"count": 5, "shortest_Å": 2.42, "mean_Å": 2.65}}, "charge_e": -0.32, "volume_Å³": 15.3, "moment_μB": 0.0, "atoms_near": "B 0.55 1.90 -1.35; B 1.91 -1.38 -0.47; Ta 0.81 -1.58 1.64; Ta -1.70 -0.70 -1.61; B -1.15 -2.16 0.22; Ta 2.38 0.99 0.00; B 0.65 -1.30 -2.13; Ta -1.43 2.18 -0.02; B -0.94 1.79 -2.33; Ta -2.86 -0.63 1.27; B -0.81 2.15 2.26; B 2.49 -0.05 2.05; B 1.07 3.08 -0.27; B -3.20 0.64 -0.58; B 2.95 -1.32 1.03; B -2.55 1.38 -1.97; Ta 0.87 0.83 -3.31; Ta -1.04 0.00 3.38; B -0.01 -3.53 0.38"}, "moving_most_across_the_top": "the guest", "at_the_end": {"neighbours": {"B": {"count": 3, "shortest_Å": 2.16, "mean_Å": 2.18}, "Ta": {"count": 5, "shortest_Å": 2.41, "mean_Å": 2.65}}, "charge_e": -0.35, "volume_Å³": 15.2, "moment_μB": 0.0}, "jump_Å": 1.91, "neighbours_left_behind": 3, "other_atoms_that_moved_over_1_Å": ["B 1.5", "Ta 1.1"], "band": [[0.0, 0.0], [0.0, 0.19], [0.1, 0.42], [0.1, 0.2], [0.2, 0.52], [0.5, 0.91], [0.9, 1.44], [1.4], [1.9, 1.72]], "other_bands'_tops_eV": ["3.01", "4.43", "4.38 (unfinished)", "4.97 (unfinished)", "5.09 (unfinished)"], "proposed_paths_that_gave_no_band": 1, "moved_with_spin": false, "rise_in_the_cell's_pressure_from_start_to_top_GPa": 0.6}}, {"cell": 1, "took_the_site_of_a_host_atom": "B", "solution_energy_eV": {"r²SCAN": 2.38, "PBEsol": 2.01, "RPBE": 2.27}, "barrier_eV": {"r²SCAN": 1.87, "PBEsol": 1.51, "RPBE": 1.59}, "top_over_the_element_eV": {"r²SCAN": 4.25, "PBEsol": 3.52, "RPBE": 3.86}, "end_over_start_eV": {"r²SCAN": 0.92, "PBEsol": 0.64, "RPBE": 0.76}, "log10_of_the_hop's_rate_per_s": {"100 °C": {"r²SCAN": -12.3, "PBEsol": -7.5, "RPBE": -8.6, "spread": 4.8}, "400 °C": {"r²SCAN": -0.8, "PBEsol": 1.8, "RPBE": 1.2, "spread": 2.6}}, "in_r²SCAN": {"start's_distance_from_the_void_Å": 2.3, "at_the_start": {"neighbours": {"B": {"count": 3, "shortest_Å": 2.06, "mean_Å": 2.21}, "Ta": {"count": 5, "shortest_Å": 2.56, "mean_Å": 2.65}}, "charge_e": -0.33, "volume_Å³": 15.0, "moment_μB": 0.0, "atoms_near": "B -0.52 1.98 0.19; B -1.82 -0.87 0.79; B 1.94 0.98 -1.04; Ta -2.02 -0.26 -1.55; Ta 2.39 -1.01 0.22; Ta 1.57 1.60 1.33; Ta 0.11 -1.42 2.31; Ta 0.82 -0.38 -2.61; B -0.72 -2.19 -1.64; B -1.68 -2.36 -0.32; B -3.00 0.40 0.77; B 0.51 3.28 0.06; B -0.43 3.02 1.51; B 2.30 -0.22 2.50; Ta -0.29 2.74 -2.07; B -2.01 -2.53 1.36; B 0.74 -2.68 -2.16; B 3.37 1.12 -0.16"}, "host_atoms_displaced_over_1_Å_at_the_start": {"B": 6}, "rise_in_the_cell's_pressure_on_insertion_GPa": 3.26, "estimated_change_at_a_relaxed_volume_eV": {"solution_energy": -0.15, "barrier": 0.07}, "at_the_top": {"neighbours": {"B": {"count": 6, "shortest_Å": 2.06, "mean_Å": 2.28}, "Ta": {"count": 6, "shortest_Å": 2.67, "mean_Å": 2.96}}, "charge_e": 0.45, "volume_Å³": 11.8, "moment_μB": 0.0, "atoms_near": "B 0.62 1.08 -1.64; B -0.91 -1.82 -0.70; B 1.37 -0.07 1.91; B 0.31 2.32 -0.30; B -2.12 -0.63 -0.84; B -0.20 -0.82 2.22; B -1.52 0.26 2.04; B -2.48 0.40 0.56; Ta 2.60 0.45 -0.45; B 1.31 -0.34 -2.31; Ta 0.98 -2.41 0.68; B 0.07 0.92 2.67; Ta -1.64 1.72 -1.55; Ta -2.24 -1.85 1.19; Ta -1.35 2.49 1.38; B -0.03 -2.88 -1.53; Ta -0.86 -1.16 -2.97; B 1.96 2.59 -0.70; Ta 1.52 2.47 1.69; B 3.21 -1.31 0.81; B 3.07 0.15 1.81"}, "moving_most_across_the_top": "B, 2.1 Å from the guest", "at_the_end": {"neighbours": {"B": {"count": 3, "shortest_Å": 2.04, "mean_Å": 2.21}, "Ta": {"count": 4, "shortest_Å": 2.54, "mean_Å": 2.61}}, "charge_e": 0.0, "volume_Å³": 12.8, "moment_μB": 0.0}, "jump_Å": 2.7, "neighbours_left_behind": 7, "other_atoms_that_moved_over_1_Å": ["B 2.1", "B 2.0", "B 1.7", "B 1.0"], "band": [[0.0, 0.0], [0.2, 0.15], [0.3, 0.79], [0.5, 0.9], [0.8, 1.43], [1.6, 0.92], [1.7, 1.02], [2.2, 1.77], [2.4, 1.34], [2.4, 1.14], [2.7, 0.84]], "other_bands'_tops_eV": ["4.17", "4.64 (unfinished)", "5.14 (unfinished)", "5.14 (unfinished)"], "moved_with_spin": false, "rise_in_the_cell's_pressure_from_start_to_top_GPa": -0.82}}, {"cell": 2, "took_the_site_of_a_host_atom": "B", "doubts": ["Some of these results are doubtful; see the notes after them."], "solution_energy_eV": {"r²SCAN": 2.36, "PBEsol": 1.79, "RPBE": 2.17}, "barrier_eV": {"r²SCAN": 2.11, "PBEsol": 2.17, "RPBE": 2.02}, "top_over_the_element_eV": {"r²SCAN": 4.46, "PBEsol": 3.95, "RPBE": 4.19}, "end_over_start_eV": {"r²SCAN": 1.1, "PBEsol": 1.31, "RPBE": 1.12}, "log10_of_the_hop's_rate_per_s": {"100 °C": {"r²SCAN": -15.5, "PBEsol": -16.4, "RPBE": -14.4, "spread": 2.0}, "400 °C": {"r²SCAN": -2.6, "PBEsol": -3.1, "RPBE": -2.0, "spread": 1.1}}, "in_r²SCAN": {"start's_distance_from_the_void_Å": 1.5, "at_the_start": {"neighbours": {"B": {"count": 2, "shortest_Å": 2.16, "mean_Å": 2.18}, "Ta": {"count": 6, "shortest_Å": 2.62, "mean_Å": 2.76}}, "charge_e": -0.09, "volume_Å³": 13.9, "moment_μB": 0.0, "atoms_near": "B -1.38 0.01 -1.66; B 1.90 -1.06 -0.35; B -2.25 1.03 -0.36; Ta 0.92 2.23 1.01; B 0.04 -1.88 1.84; Ta 0.22 -2.00 -1.75; B 2.65 0.54 0.16; Ta -1.23 0.15 2.41; Ta -2.43 -1.29 0.12; B -1.45 2.26 0.61; B -0.57 -2.71 0.34; Ta 1.79 -0.43 2.11; Ta -0.95 2.36 -1.62; B 2.37 1.96 -0.91; B 1.32 1.85 -2.47; B -2.88 1.56 1.33"}, "host_atoms_displaced_over_1_Å_at_the_start": {"B": 2}, "rise_in_the_cell's_pressure_on_insertion_GPa": 2.49, "estimated_change_at_a_relaxed_volume_eV": {"solution_energy": -0.1, "barrier": -0.05}, "at_the_top": {"neighbours": {"B": {"count": 5, "shortest_Å": 2.06, "mean_Å": 2.17}, "Ta": {"count": 5, "shortest_Å": 2.56, "mean_Å": 2.72}}, "charge_e": -0.02, "volume_Å³": 12.8, "moment_μB": 0.0}, "moving_most_across_the_top": "B, 3.0 Å from the guest", "at_the_end": {"neighbours": {"B": {"count": 3, "shortest_Å": 2.03, "mean_Å": 2.05}, "Ta": {"count": 6, "shortest_Å": 2.46, "mean_Å": 2.72}}, "charge_e": -0.46, "volume_Å³": 14.2, "moment_μB": 0.0}, "jump_Å": 3.0, "neighbours_left_behind": 6, "other_atoms_that_moved_over_1_Å": ["B 2.9", "B 2.1", "B 1.6"], "band": [[0.0, 0.0], [0.8, 0.81], [1.3, 0.69], [1.4, 1.67], [1.3, 1.9], [1.3, 1.67], [1.4, 1.99], [1.5], [1.5, 1.31], [2.0, 1.78], [3.0, 1.04]], "other_bands'_tops_eV": ["3.33 (unfinished)", "3.49 (unfinished)", "4.67 (unfinished)"], "moved_with_spin": false, "rise_in_the_cell's_pressure_from_start_to_top_GPa": 0.6}, "notes_on_the_results": {"doubts": ["The motion across the top is chiefly that of other atoms, so the barrier of the hopping atom's own step may differ."]}}, {"cell": 2, "took_the_site_of_a_host_atom": "B", "solution_energy_eV": {"r²SCAN": 0.45, "PBEsol": -0.15, "RPBE": 0.36}, "end_over_start_eV": {"PBEsol": 2.67, "RPBE": 2.47}, "log10_of_the_hop's_rate_per_s": {"100 °C": {"r²SCAN": -25.7, "PBEsol": -26.7, "RPBE": -24.5, "spread": 2.2}, "400 °C": {"r²SCAN": -8.2, "PBEsol": -8.8, "RPBE": -7.6, "spread": 1.2}}, "host_settled_by_eV": {"r²SCAN": 0.16}, "in_r²SCAN": {"start's_distance_from_the_void_Å": 1.8, "at_the_start": {"neighbours": {"B": {"count": 3, "shortest_Å": 2.13, "mean_Å": 2.24}, "Ta": {"count": 7, "shortest_Å": 2.59, "mean_Å": 2.77}}, "charge_e": -0.14, "volume_Å³": 13.6, "moment_μB": 0.0}, "host_atoms_displaced_over_1_Å_at_the_start": {"B": 10}, "rise_in_the_cell's_pressure_on_insertion_GPa": 1.62, "estimated_change_at_a_relaxed_volume_eV": {"solution_energy": -0.11, "barrier": -0.18}, "at_the_top": {"neighbours": {"B": {"count": 3, "shortest_Å": 2.02, "mean_Å": 2.16}, "Ta": {"count": 6, "shortest_Å": 2.48, "mean_Å": 2.82}}, "charge_e": -0.01, "volume_Å³": 14.3, "moment_μB": 0.0}, "moving_most_across_the_top": "the guest", "at_the_end": {"neighbours": {"B": {"count": 4, "shortest_Å": 2.0, "mean_Å": 2.13}, "Ta": {"count": 6, "shortest_Å": 2.57, "mean_Å": 2.72}}, "charge_e": -0.03, "volume_Å³": 12.8, "moment_μB": 0.0}, "jump_Å": 2.82, "neighbours_left_behind": 6, "other_atoms_that_moved_over_1_Å": ["B 2.2"], "band": [[0.0, 0.0], [0.1, 0.1], [0.1, 0.48], [0.1, 0.88], [0.2, 1.42], [0.5, 1.78], [1.3, 2.76], [2.1, 2.98], [2.6, 2.92], [2.8, 2.47], [2.8, 2.43]], "band's_warnings": ["neb_end_point"], "other_bands'_tops_eV": ["3.04", "3.46", "3.32 (unfinished)", "3.85 (unfinished)"], "moved_with_spin": false, "rise_in_the_cell's_pressure_from_start_to_top_GPa": 1.59}}, {"cell": 3, "solution_energy_eV": {"r²SCAN": 1.87, "PBEsol": 1.34, "RPBE": 1.74}, "barrier_eV": {"r²SCAN": 0.68, "PBEsol": 0.75, "RPBE": 0.62}, "top_over_the_element_eV": {"r²SCAN": 2.55, "PBEsol": 2.08, "RPBE": 2.36}, "end_over_start_eV": {"r²SCAN": 0.46, "PBEsol": 0.76, "RPBE": 0.52}, "log10_of_the_hop's_rate_per_s": {"100 °C": {"r²SCAN": 3.7, "PBEsol": 2.8, "RPBE": 4.5, "spread": 1.7}, "400 °C": {"r²SCAN": 8.0, "PBEsol": 7.6, "RPBE": 8.5, "spread": 0.9}}, "in_r²SCAN": {"start's_distance_from_the_void_Å": 0.7, "at_the_start": {"neighbours": {"B": {"count": 3, "shortest_Å": 2.12, "mean_Å": 2.24}, "Ta": {"count": 5, "shortest_Å": 2.43, "mean_Å": 2.7}}, "charge_e": -0.04, "volume_Å³": 13.3, "moment_μB": 0.0}, "host_atoms_displaced_over_1_Å_at_the_start": {}, "rise_in_the_cell's_pressure_on_insertion_GPa": 2.4, "estimated_change_at_a_relaxed_volume_eV": {"solution_energy": -0.08, "barrier": -0.06}, "at_the_top": {"neighbours": {"B": {"count": 3, "shortest_Å": 2.13, "mean_Å": 2.21}, "Ta": {"count": 5, "shortest_Å": 2.43, "mean_Å": 2.75}}, "charge_e": -0.03, "volume_Å³": 14.3, "moment_μB": 0.0}, "moving_most_across_the_top": "B, 2.2 Å from the guest", "at_the_end": {"neighbours": {"B": {"count": 4, "shortest_Å": 2.0, "mean_Å": 2.1}, "Ta": {"count": 4, "shortest_Å": 2.49, "mean_Å": 2.77}}, "charge_e": 0.14, "volume_Å³": 13.9, "moment_μB": 0.0}, "jump_Å": 2.63, "neighbours_left_behind": 5, "other_atoms_that_moved_over_1_Å": ["B 1.8", "B 1.5"], "band": [[0.0, 0.0], [0.2, 0.3], [0.4, 0.63], [0.6, 0.7], [0.9, 0.24], [1.2, 0.4], [1.5, 0.33], [1.7, 0.3], [2.3, 0.6], [2.6, 0.57]], "band's_warnings": ["neb_end_point"], "other_bands'_tops_eV": ["1.37", "1.41", "1.88 (unfinished)", "2.03 (unfinished)", "2.38 (unfinished)"], "moved_with_spin": false, "rise_in_the_cell's_pressure_from_start_to_top_GPa": 0.71}}, {"cell": 3, "solution_energy_eV": {"r²SCAN": 1.81, "PBEsol": 1.16, "RPBE": 1.68}, "barrier_eV": {"r²SCAN": 2.18, "PBEsol": 2.06, "RPBE": 2.05}, "top_over_the_element_eV": {"r²SCAN": 3.99, "PBEsol": 3.23, "RPBE": 3.73}, "end_over_start_eV": {"r²SCAN": 1.69, "PBEsol": 2.02, "RPBE": 1.7}, "log10_of_the_hop's_rate_per_s": {"100 °C": {"r²SCAN": -16.6, "PBEsol": -15.0, "RPBE": -14.8, "spread": 1.8}, "400 °C": {"r²SCAN": -3.2, "PBEsol": -2.3, "RPBE": -2.2, "spread": 1.0}}, "in_r²SCAN": {"start's_distance_from_the_void_Å": 0.7, "at_the_start": {"neighbours": {"B": {"count": 4, "shortest_Å": 2.05, "mean_Å": 2.21}, "Ta": {"count": 6, "shortest_Å": 2.58, "mean_Å": 2.84}}, "charge_e": 0.18, "volume_Å³": 12.6, "moment_μB": 0.0, "atoms_near": "B -1.70 -0.58 -0.99; B 2.11 -0.35 0.61; B -0.43 0.70 2.11; B 1.39 1.05 1.49; B -0.76 -1.98 -1.40; B -0.32 2.06 -1.51; Ta 1.99 1.40 -0.87; Ta 1.06 -2.41 0.66; B -1.20 -1.00 2.23; Ta -2.42 0.64 1.08; Ta -0.37 0.03 -2.74; Ta 0.05 2.84 0.79; B 0.92 -2.30 -1.69; B -1.79 2.41 -0.42; B 1.93 0.06 -2.66; Ta -2.18 -2.46 0.44; B -1.89 1.99 -2.06; B -2.64 0.32 -2.28; B -3.38 -0.61 -0.96; B -0.66 -2.69 2.26"}, "host_atoms_displaced_over_1_Å_at_the_start": {"B": 2}, "rise_in_the_cell's_pressure_on_insertion_GPa": 2.02, "estimated_change_at_a_relaxed_volume_eV": {"solution_energy": -0.06, "barrier": -0.02}, "at_the_top": {"neighbours": {"B": {"count": 5, "shortest_Å": 2.1, "mean_Å": 2.21}, "Ta": {"count": 6, "shortest_Å": 2.51, "mean_Å": 2.89}}, "charge_e": 0.29, "volume_Å³": 12.2, "moment_μB": 0.0, "atoms_near": "B -0.96 1.73 -0.71; B 1.98 -0.02 0.82; B -1.96 -0.14 -0.88; B -0.94 -1.53 -1.28; B 1.16 1.37 1.68; Ta 0.94 -2.13 0.94; B -0.58 1.06 2.26; Ta 1.82 1.74 -0.67; Ta -0.62 0.46 -2.61; B -1.36 -0.63 2.39; B 1.70 0.31 -2.42; Ta -2.57 1.01 1.21; Ta -2.33 -2.05 0.59; Ta -0.15 3.17 0.99; B 1.25 -1.21 -2.91; Ta 3.07 -1.06 -1.12; B -0.85 -2.34 2.46; B -2.09 2.81 -0.18; B 3.11 -1.24 1.22"}, "moving_most_across_the_top": "the guest", "at_the_end": {"neighbours": {"B": {"count": 3, "shortest_Å": 1.96, "mean_Å": 2.02}, "Ta": {"count": 5, "shortest_Å": 2.5, "mean_Å": 2.68}}, "charge_e": -0.21, "volume_Å³": 13.6, "moment_μB": 0.0}, "jump_Å": 2.78, "neighbours_left_behind": 8, "other_atoms_that_moved_over_1_Å": ["B 3.1", "B 1.2"], "band": [[0.0, 0.0], [0.1, 0.91], [0.1, 1.14], [0.1, 1.1], [0.4, 2.19], [1.5, 1.8], [1.6, 1.88], [1.8, 1.99], [2.3, 1.78], [2.8, 1.51], [2.8, 1.58]], "band's_warnings": ["neb_end_point"], "other_bands'_tops_eV": ["3.24", "4.62 (unfinished)", "4.62 (unfinished)"], "moved_with_spin": false, "rise_in_the_cell's_pressure_from_start_to_top_GPa": 0.31}}], "run_times": ["a search for paths on the learned potential PET-MAD-S 1.6 (121 atoms): 4,985 s on 16 vCPUs (Intel Xeon).", "r²SCAN relaxations and elastic bands in our DFT code, for a guest in a void, 20 runs (121 atoms): 15 to 87 s each on one H100.", "searches for saddles and their ends with a learned potential, and not DFT, 8 runs (121 atoms): 57 to 176 s each on one shared H100.", "searches for lower electronic states, and single points in r²SCAN, PBEsol and RPBE, in our DFT code, 8 runs (120 to 121 atoms): 26 to 72 s each on one H100.", "a search for paths on the learned potential PET-MAD-S 1.6, 3 runs (121 atoms): 1,590 to 3,619 s each on 4 vCPUs (AMD EPYC, Intel Xeon).", "r²SCAN relaxation of an element's crystal in our DFT code (2 atoms): 7 s on 8 vCPUs (AMD EPYC).", "PBEsol relaxation of an element's crystal in our DFT code (2 atoms): 6 s on 8 vCPUs (AMD EPYC).", "RPBE relaxation of an element's crystal in our DFT code (2 atoms): 7 s on 8 vCPUs (AMD EPYC).", "searches for lower electronic states, and single points in r²SCAN, PBEsol and RPBE, in our DFT code, 3 runs (120 atoms): 27 to 29 s each on one H200."]}